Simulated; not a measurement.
{"formula": "Sr3Ag9Zn2", "space_group": "Immm", "property": "orbital make-up of the electronic states", "method": {"name": "r²SCAN, with Löwdin's projections of the states", "program": "our DFT code", "known_error": "In our tests on 61 crystals, our DFT code and VASP agreed within 0.05 eV on a centre and 1 point on a share nine times in ten, but another choice of orbitals often changes a share by 10 to 60% of itself, and typically moves a centre by 0.1 eV, or by 0.3 for an early metal's d and 0.7 for a metal's p."}, "notes": ["Our DFT code projects the states on free atoms' orbitals, made orthogonal by Löwdin's method, and our own script averages over energy, so counts and shares are approximate.", "A shell's centre is the mean energy of the middle 80% of its filled states, over all its element's atoms, and its marks are the means around their 10% and 90% points. Its count includes its share of the bonds, so a formally empty shell has one too.", "In our tests against measurement (in arXiv:1505.05245 and arXiv:2007.11150), r²SCAN put the d states of Zn and Cd 1.6 to 3.2 eV too high.", "Energies are from the Fermi level, and states are counted down to −12 eV, or −17 for Zn 3d. A shell may have gaps between its marks, so its centre is a mean and needn't be a level. Weight in a distant band can pull a mark far out, and the centre too.", "Densities of states are of both spins, and are converged to about 5%, except beside narrow peaks and in dips. Those at the Fermi level are averaged over about 0.1 eV, so beside a steep edge they take in its tail.", "The empty d shell of Sr is projected on for the shares, and not for the counts.", "The d shell of Sr is wide enough to take in part of the neighbours' states, so its weight at the Fermi level can be too high."], "caution": "Some of these results are doubtful; see the notes after them.", "values": {"filled_shells": {"Ag 4d": {"electrons_per_atom": 9.9, "centre_eV": -4.96, "lower_mark_eV": -5.9, "upper_mark_eV": -3.9}, "Zn 3d": {"electrons_per_atom": 10.0, "centre_eV": -7.61, "lower_mark_eV": -7.7, "upper_mark_eV": -7.2}}, "states_at_the_fermi_level_per_eV_per_atom": 0.35, "mean_states_per_eV_per_atom_in_ranges_from_the_fermi_level": {"−1.5 to 0 eV": 0.31, "−0.3 to 0 eV": 0.32, "0 to 0.3 eV": 0.43, "0 to 1.5 eV": 0.44}, "shares_at_the_fermi_level_percent": {"Sr 4d": 31, "Ag 4d": 6, "the rest": 63}, "states_at_the_fermi_level_per_eV_per_atom_of_its_element": {"Sr 4d": 0.5, "Ag 4d": 0.03, "Zn 3d": 0.005}}, "structure": {"cell": {"a": 4.612, "b": 10.132, "c": 13.369}, "sites": [["Sr", "2a", 0, 0, 0], ["Sr", "4i", 0, 0, 0.3113], ["Ag", "2d", 0.5, 0, 0.5], ["Ag", "8l", 0, 0.2785, 0.1172], ["Ag", "8l", 0, 0.3567, 0.3246], ["Zn", "4h", 0, 0.2287, 0.5]], "relaxed_in": "r²SCAN", "starting_structure": "a calculated one from the Alexandria database"}, "ground_state": {"method": "r²SCAN", "program": "our DFT code", "energy_above_hull_meV_per_atom": 40, "magnetic_order": "none"}, "notes_on_the_results": {"notes": ["Within 1.5 eV of the Fermi level the density of states, per eV and atom and averaged over about 0.1 eV, is highest (0.51) at +0.70 eV. Within 1.5 eV of the Fermi level it is lowest (0.28) at the lower end of that range.", "The rest of the states lies in shells that aren't named, such as most elements' outer s, or in no orbital, as between the atoms. At the Fermi level it is so large that the named shells are a poor description. Most metals' empty p shells aren't projected on, so their neighbours' counts and shares take in part of that weight."]}, "run_times": {"this_property": ["Our DFT code, r²SCAN single point with density of states, 2 runs (14 atoms, 9×9×9 k-mesh, 16×16×16 k-mesh for the density of states): 2.4 to 4.1 min each on 16 vCPUs.", "Of these, the runs added for the analysis of the shells (methods run: r²SCAN) used 38 vCPU-minutes.", "Of these, the runs added for the analysis of the Fermi level (methods run: r²SCAN) used 65 vCPU-minutes.", "A calculation may also rest on runs that weren't added for it."]}}